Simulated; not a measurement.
{"formula": "Ba6Bi3Sb", "space_group": "P2_1/c", "property": "refractive index and optical absorption", "method": {"name": "r²SCAN+rVV10 by independent particles, moved to HSE06's gap, without excitons, local fields, phonons or spin–orbit coupling", "program": "dft", "known_error": "In our tests on 54 crystals with direct gaps over 1.2 eV, it missed the refractive index measured below the gap by 3% on average, while Abbe numbers were about a quarter too high, and absorption near the edge was often only half the measured."}, "notes": ["If p, d or f levels of Bi and Sb form a band edge, spin–orbit coupling mixes them, which can brighten a weak or forbidden transition, though not one that parity forbids, and can shrink the spread between polarisations.", "The onsets share the error of HSE06's gap. In our tests on 56 compounds of Tl, Pb or Bi, HSE06 without spin–orbit coupling missed the measured gap by 0.5 eV on average, and was usually too wide.", "The remaining notes are on the crystal's structure and ground state.", "The ground state's two gaps alone don't show whether spin–orbit coupling has inverted the bands.", "Without spin–orbit coupling, the gap in r²SCAN+rVV10 of a compound of Pb, Bi or Po can be far wider than the real one, as it is in PbTe and Bi₂Te₃.", "With spin–orbit coupling a gap in r²SCAN+rVV10 is usually too narrow, unless the bands are inverted, so it needn't be nearer the real one than the gap without."], "caution": "Some of these results are doubtful; see the notes after them.", "structure": {"cell": {"a": 8.68, "b": 9.332, "c": 14.899, "beta": 125.49}, "sites": [["Ba", "4e", 0.1108, 0.1832, 0.4275], ["Ba", "4e", 0.2457, 0.6869, 0.4255], ["Ba", "4e", 0.4102, 0.0845, 0.2517], ["Bi", "2a", 0, 0, 0], ["Bi", "4e", 0.2209, 0.0826, 0.7493], ["Sb", "2d", 0.5, 0, 0.5]], "relaxed_in": "r²SCAN+rVV10", "starting_structure": "a calculated one from the Alexandria database"}, "values": {"refractive_index_at_long_wavelengths": 2.97, "electronic_permittivity": 8.81, "refractive_index_at_589_nm": 3.71, "refractive_index_at_589_nm_by_polarisation": {"along b": 3.58, "at 7° from a": 3.6, "nearly perpendicular to the ab plane": 3.95}, "birefringence_at_long_wavelengths": 0.088, "birefringence_at_589_nm": 0.37, "abbe_number": null, "onset_of_direct_absorption_at_1_per_μm_eV": 1.18, "onset_above_band_gap_eV": 0.15, "onset_of_direct_absorption_at_10_per_μm_eV": 1.74, "direct_absorption_at_589_nm_per_μm": 28, "efficiency_of_an_ideal_solar_cell_0.5_μm_thick_by_direct_absorption_percent": 27.9}, "ground_state": {"method": "r²SCAN+rVV10", "program": "dft", "energy_above_hull_meV_per_atom": 89, "magnetic_order": "none"}, "notes_on_the_results": {"notes": ["Every transition is moved up by 0.16 eV, which makes the least direct gap 1.04 eV, as in HSE06. That is also its band gap.", "The transition across r²SCAN+rVV10's least direct gap, at Γ, is weak: its Kane energy 2|p|²/m is 0.89 eV, as a mean over polarisations. The first transition at that point whose mean Kane energy is 1 eV or more lies 0.09 eV higher.", "Some polarisation reaches 1 per μm at 1.09 eV, and at 1.23 eV all of them do, a spread of 0.14 eV. The first polarisation lies at 23° from c and the last along b, 90° apart.", "Up to 8 eV, the mean ε₂, smoothed by 0.1 eV, has a peak of 12 at 3.1 eV.", "Light of 589 nm lies above the direct gap, so the index there is the real part of a complex one, which we haven't tested and which can change fast with the wavelength. The mean index doesn't rise from 656 nm to 486, where it is 4.00 and 3.31, so it has no Abbe number.", "Sunlight (AM1.5G) offers 46.3 mA/cm² above the band gap of 1.04 eV, of which a film 500 nm thick on a mirror, with no reflection at its front, absorbs 40.9. With only the radiative loss of a perfect absorber with that gap, a film's efficiency would be 27.9%.", "Spin–orbit coupling, which is left out, narrows the least direct gap by 0.34 eV, and may move the onsets by as much. A solar cell's efficiency could be far from this one.", "Spin–orbit coupling may invert these bands, which would make this spectrum's edge false."]}, "run_times": {"this_property": ["HSE06 single point with band energies (20 atoms, 8 k-points, bands at 4 k-points): 40 s on 32 vCPUs (AMD EPYC).", "r²SCAN+rVV10 single point with independent-particle optics (20 atoms, 36 k-points, 18-point k-mesh for the optics, 339 bands, k·p interpolation between the k-points): 69 s on 16 vCPUs (AMD EPYC).", "r²SCAN+rVV10 single point with independent-particle optics (20 atoms, 36 k-points, 1 k-point for the optics, 99 empty bands): 50 s on 16 vCPUs (AMD EPYC).", "Together these used 53 vCPU-minutes."]}}